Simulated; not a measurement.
{"property": "XPS core-level shifts at a defect", "host": "In₀.₅Ga₀.₅As, with In and Ga in alternate (001) planes (the real alloy is mostly random)", "formula": "InGaAs2", "space_group": "P-4m2", "defect": "C on a site of As next to an interstitial H", "symbol": "C_As–H_i(0)", "charge": 0, "series": ["Core-level shifts of C in In₀.₅Ga₀.₅As, with In and Ga in alternate (001) planes (the real alloy is mostly random)", "Core-level shifts of the host's atoms around a guest on a site of As next to an interstitial H in In₀.₅Ga₀.₅As, with In and Ga in alternate (001) planes (the real alloy is mostly random)"], "method": "Every value is calculated by DFT, and not measured, in the plane-wave PAW program VASP 6.6.1. The cell has 216 sites, on a lattice from r²SCAN in our DFT code, with one mean-value k-point, a cutoff of 410 eV, a finer grid for the density than usual and the PAW files As_GW, C, Ga_GW, H and In. The Ga that gets a hole has Ga_d_GW instead, whose d shell is in the valence, both with the hole and without, but not in the relaxation or the table of atoms. The start is the lowest state of this charge in an earlier search of many sites, shapes and spins, in r²SCAN and HSE06. Its relaxation is in the meta-GGA r²SCAN, as a closed shell. That state's bonds, charges and core levels are used to choose at most three atoms, within 5.5 Å of the defect. On that structure, r²SCAN, the screened hybrid HSE06 and the GGA PBEsol give each one's binding energy as the difference of two total energies (ΔSCF), without and with a whole core hole. Its electron leaves the cell, the valence electrons relax, and the atoms and the other core electrons are held. The hole has no spin, and there is no spin–orbit coupling. Such an energy holds a constant of the PAW file, so only its shift is given, from a reference in the same supercell. Our own code aligns each cell with the perfect one by its far atoms' core levels, and takes out the potential of a charged defect's images, as Kumagai and Oba's point charges (Phys. Rev. B 89, 195205) in the crystal's calculated static permittivity. Bader charges are from critic2, with the smooth valence density summed in the whole density's basins, so they can differ from all-electron ones. The warm-ups start from neutral atoms' density, which in a charged cell draws a harmless warning from VASP's mixer (BRMIX).", "definitions": "A positive shift is to a higher binding energy. It's that between two peaks of one sample, with one Fermi level, in the limit of few defects. A defect that moves the Fermi level also moves all the peaks together, which isn't counted. A charged defect's own potential is counted, with no screening by free carriers or by a nearby defect of the other sign. The initial-state part is from the Kohn–Sham core level in the ground state, and the screening part is the rest, which is negative where the electrons screen the hole better than at the reference. The final state is the one that an SCF with a closed shell reached, and there are no satellites, widths or intensities. Few atoms lie beside a dilute defect, so a shift doesn't show that its peak could be seen. A small v is a vacancy.", "lab_check": "This method missed its lab check, whose mark was a mean miss of 25%. On 36 shifts of a host's atom with one or two known bonds changed, r²SCAN's mean miss was 0.63 eV, or 56% of the measured shifts' mean size (59% in HSE06 and 52% in PBEsol). Of the 34 that were measured at 0.3 eV or more, it gave 33 the right sign and 1 almost no shift, but it gave the smaller shift of Si–H in silicon the wrong sign. All are lines of O, C, Si, Ge or As, so no metal's line was checked, and none was measured at a lone defect in a bulk crystal. They are of the same bond at a surface, at an interface or in a film, where its strain, screening and charge differ. Our shift was too large in 13 of the 14 where our defect was charged (mostly O–H), and too small in 15 of the 22 where it was neutral. On 6 shifts between two forms of a guest, mostly in heavily doped or implanted samples, r²SCAN's mean miss was 2.55 eV (89%), with every sign right. Most of that miss is from two shifts in SiO₂ between forms of opposite charge, which it made about 2.5 times too large.", "known_error": "In our tests in r²SCAN, a cell about twice as large moved 35 shifts at 16 charged defects by a mean 0.02 eV (1.5% of their mean size) and at most 0.08, and 12 shifts at 6 neutral ones by a mean 0.04 eV (6%) and at most 0.15, at a deep defect in silicon. A cutoff of 600 eV with harder PAW files for the light elements moved 20 shifts by a mean 0.01 eV (0.7%). Like atoms' core levels in the perfect cells differ by up to 0.04 eV, and mostly by under 0.01, so a shift of under 0.1 eV means little. Searching 61 defects again, with three times the random moves, found a lower state at 7 of their 183 stable charges (4%).", "notes": ["H has no core level.", "With one k-point, atoms that should be alike beside a deep defect in silicon can differ in their places and shifts, and the most shifted of them is the one given. This host's narrow gap probably gives it the same error.", "This PAW file for As freezes the shallow 3d shell that holds the hole, which can put its shifts off, above all beside O or F. "], "lines": [{"line": "C 1s", "atom": "C1", "which": "the defect's own C", "neighbours_in_r²SCAN": "1 H at 1.11 Å, 1 Ga at 2.00 Å and 2 In at 2.22 to 2.23 Å", "Bader_charge_in_r²SCAN_e": -0.9, "against": "the line of C_As(-1) in the same crystal", "shift_eV": {"r²SCAN": 0.11, "HSE06": 0.06, "PBEsol": 0.03}, "agreement_between_methods": "The three methods don't settle the sign, as at least one is within 0.1 eV of zero. They span 0.08 eV.", "parts_in_r²SCAN_eV": {"initial_state": -0.18, "screening": 0.29}, "alignment_and_images_included_in_r²SCAN_eV": 0.16, "reference_sites_in_r²SCAN": [{"neighbours": "2 Ga at 2.03 Å and 2 In at 2.26 Å", "Bader_charge_e": -1.2}]}, {"line": "Ga 2p", "atom": "Ga3", "which": "the Ga whose bonds the defect changes most, or one of several such, which is on or near a site of its own, 2.0 Å from the nearest part of the defect", "neighbours_in_r²SCAN": "1 C at 2.00 Å and 3 As at 2.48 to 2.54 Å", "Bader_charge_in_r²SCAN_e": 0.84, "against": "the line of Ga in the perfect crystal", "shift_eV": {"r²SCAN": -0.27, "HSE06": -0.28, "PBEsol": -0.25}, "agreement_between_methods": "The three methods agree on the sign. They span 0.03 eV, or 11% of their mean size.", "parts_in_r²SCAN_eV": {"initial_state": -0.34, "screening": 0.07}, "alignment_and_images_included_in_r²SCAN_eV": -0.02, "reference_sites_in_r²SCAN": [{"neighbours": "4 As at 2.48 Å", "Bader_charge_e": 0.68}]}, {"line": "As 3d", "atom": "As7", "which": "of the As at and around the defect, the one with the largest initial-state shift, which is on or near a site of its own, 3.4 Å from the nearest part of the defect", "neighbours_in_r²SCAN": "2 Ga at 2.41 to 2.51 Å and 2 In at 2.65 to 2.66 Å", "Bader_charge_in_r²SCAN_e": -0.69, "against": "the line of As in the perfect crystal", "shift_eV": {"r²SCAN": 0.21, "HSE06": 0.22, "PBEsol": 0.18}, "agreement_between_methods": "The three methods agree on the sign. They span 0.04 eV, or 20% of their mean size.", "parts_in_r²SCAN_eV": {"initial_state": 0.22, "screening": -0.01}, "alignment_and_images_included_in_r²SCAN_eV": -0.02, "reference_sites_in_r²SCAN": [{"neighbours": "2 Ga at 2.48 Å and 2 In at 2.63 Å", "Bader_charge_e": -0.69}]}], "structure_in_r²SCAN": {"shape": "One C lies 0.41 Å from a 4-fold site of As, with 1 H at 1.11 Å, 1 Ga at 2.00 Å and 2 In at 2.22 to 2.23 Å. One H lies between the sites, with 1 C at 1.11 Å, 2 Ga at 2.38 to 2.51 Å and 2 In at 2.72 to 2.73 Å. Those two atoms are 1.11 Å apart.", "largest_force_eV_per_Å": 0.03, "triplet_above_the_closed_shell_at_this_structure_and_k_point_eV": 1.19, "references": {"C_As(-1)": "One C lies on a 4-fold site of As, with 2 Ga at 2.03 Å and 2 In at 2.26 Å."}, "primitive_cell_Å": ["4.1530 0.0000 0.0000", "0.0000 4.1530 0.0000", "0.0000 0.0000 5.9224"], "supercell_matrix": [[3, -3, 0], [3, 3, 0], [0, 0, 3]], "nearest_image_Å": 17.6}, "run_times": ["r²SCAN relaxation in VASP, with core levels and a triplet's single point, 2 runs (216 to 217 atoms): 2,111 to 2,960 s each on 16 vCPUs (AMD EPYC).", "r²SCAN relaxation of the perfect cell in VASP, with core levels (216 atoms): 1,506 s on 16 vCPUs (AMD EPYC).", "r²SCAN single point in VASP, and its Bader charges in critic2, 3 runs (216 to 217 atoms): 931 to 1,553 s each on 16 vCPUs (AMD EPYC, Intel Xeon).", "r²SCAN single points without a core hole and with each, in VASP, from a semilocal warm-up, 5 runs (216 to 217 atoms): 770 to 6,184 s each on 16 vCPUs (AMD EPYC).", "HSE06 single point without a core hole, in VASP, from a semilocal warm-up, 5 runs (216 to 217 atoms): 1,968 to 3,941 s each on 16 vCPUs (AMD EPYC).", "HSE06 single point with a core hole, in VASP, from a semilocal warm-up, 6 runs (216 to 217 atoms): 2,286 to 3,336 s each on 16 vCPUs (AMD EPYC, Intel Xeon).", "PBEsol single points without a core hole and with each, in VASP, from a semilocal warm-up, 5 runs (216 to 217 atoms): 593 to 1,661 s each on 16 vCPUs (AMD EPYC, Intel Xeon).", "PBEsol single point without a core hole, in VASP, from a semilocal warm-up (216 atoms): 262 s on 16 vCPUs (AMD EPYC)."]}